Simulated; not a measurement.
{"formula": "ErVO4", "space_group": "I4_1/amd", "property": "the elastic constants, and the bulk, shear and Young's moduli", "method": {"name": "small strains, starting from the crystal as relaxed in rev-vdW-DF2", "program": "VASP 6.6.1", "run_in": "rev-vdW-DF2", "as_run": ["VASP strained the relaxed crystal, in rev-vdW-DF2."], "in_general": "The cell is strained slightly along each independent direction, its atoms are relaxed, and the elastic constants are read from the stresses, in the ground state's own method and magnetic order. The moduli are Hill's means for a dense polycrystal at 0 K. They say how a perfect crystal gives at first, and nothing of when it yields or breaks. Our DFT code, VASP or ABINIT gives the forces and stresses, and our own scripts fit the constants to them. Outside our DFT code they also relax the atoms, and they correct VASP's stress for its cutoff.", "caveats": ["Our PAW files hold the 4f electrons of Er in the core, as those of a trivalent ion, so its 4f moments and levels are left out unless a method treats that shell by name."]}, "notes": ["VASP strained the relaxed crystal, in rev-vdW-DF2."], "caution": "Some of these results are doubtful; see the notes after them.", "structure": {"origin_choice": 2, "cell": {"a": 7.084, "c": 6.25}, "sites": [["Er", "4a", 0, 0.75, 0.125], ["V", "4b", 0, 0.25, 0.375], ["O", "16h", 0, 0.0641, 0.1994]], "relaxed_in": "rev-vdW-DF2", "starting_structure": "a measured one from the Crystallography Open Database"}, "values": {"bulk_modulus_in_GPa": 143, "shear_modulus_in_GPa": 54, "Young's_modulus_in_GPa": 144}, "notes_on_the_results": {"notes": ["Elastic constants in GPa (atoms relaxed under strains of about 1%, x along a and y in the plane of a and b): C₁₁ = 262, C₁₂ = 52.9, C₁₃ = 87.6, C₃₃ = 315, C₄₄ = 47.5, C₆₆ = 19.6.", "A polycrystal, by Hill's mean: bulk modulus 143 GPa, shear modulus 54.0 GPa, Young's modulus 144 GPa, Poisson's ratio 0.33. The crystal is so anisotropic that the mean is only a rough guide, since Reuss's and Voigt's bounds put the shear modulus between 44.3 and 63.7 GPa."]}, "run_times": {"this_calculation": ["The learned potential PET-OMat, finite-difference Hessian to precondition DFT's relaxation, 4 runs (12 atoms): 10 to 12 s each on 4 vCPUs (AMD EPYC), summing to 44 s.", "VASP, rev-vdW-DF2 relaxation in a fixed cell for the elastic constants, 4 runs (12 atoms, 5×5×5 k-mesh): from 2.5 min (3 steps) to 7.3 min (4 steps) on 16 vCPUs, summing to 16 min.", "Together these used 4.4 vCPU-hours."]}}